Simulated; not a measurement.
{"formula": "Ba5P2O2", "space_group": "Ima2", "property": "electric field gradients and quadrupole couplings", "method": {"name": "r²SCAN+rVV10", "program": "dft", "known_error": "In our tests on 74 crystals, 83 quadrupole couplings of various elements lay typically 10% from the measured ones, and within 25% four times in five, though small ones can be far off."}, "notes": ["The gradients are for atoms at rest. Vzz is the tensor's principal value of largest size. A coupling is the size of eQVzz/h, for the isotope's tabulated quadrupole moment Q (Stone, IAEA, INDC(NDS)-0833, 2021). A site's number counts its element's sites in the structure's order.", "The remaining notes are on the crystal's structure and ground state.", "The gap in r²SCAN+rVV10 is typically 20 to 30% too narrow, by our tests."], "caution": "Some of these results are doubtful; see the notes after them.", "structure": {"cell": {"a": 20.496, "b": 7.504, "c": 7.192}, "sites": [["Ba", "4b", 0.25, 0.1206, 0], ["Ba", "8c", 0.0138, 0.2443, 0.1445], ["Ba", "8c", 0.1409, 0.5624, 0.9267], ["P", "8c", 0.1085, 0.5199, 0.3866], ["O", "4a", 0, 0, 0.4008], ["O", "4b", 0.25, 0.0676, 0.3553]], "relaxed_in": "r²SCAN+rVV10", "starting_structure": "a calculated one from the Alexandria database"}, "values": {"sites": {"Ba1": {"Vzz_1e21_V_per_m2": 12.3, "asymmetry": 0.61, "isotope": "137Ba", "quadrupole_coupling_size_MHz": 70.4, "highest_NQR_line_MHz": 37.3}, "Ba2": {"Vzz_1e21_V_per_m2": -16.9, "asymmetry": 0.18, "isotope": "137Ba", "quadrupole_coupling_size_MHz": 96.4, "highest_NQR_line_MHz": 48.5}, "Ba3": {"Vzz_1e21_V_per_m2": -17.1, "asymmetry": 0.4, "isotope": "137Ba", "quadrupole_coupling_size_MHz": 97.7, "highest_NQR_line_MHz": 50.1}, "P": {"Vzz_1e21_V_per_m2": -1.08, "asymmetry": 0.83}, "O1": {"Vzz_1e21_V_per_m2": 3.88, "asymmetry": 0.06, "Vzz_axis": "at 89° to its shortest bond (to Ba)", "isotope": "17O", "quadrupole_coupling_size_MHz": 2.4, "highest_NQR_line_MHz": 0.721}, "O2": {"Vzz_1e21_V_per_m2": -1.19, "asymmetry": 0.54, "Vzz_axis": "along a", "isotope": "17O", "quadrupole_coupling_size_MHz": 0.734, "highest_NQR_line_MHz": 0.21}}}, "ground_state": {"method": "r²SCAN+rVV10", "program": "dft", "energy_above_hull_meV_per_atom": 20, "magnetic_order": "none"}, "notes_on_the_results": {"notes": ["By Löwdin's projections, O1's p orbital along the axis of Vzz holds 1.62 electrons, and the two across it 1.68 each on average; O2's p orbital along the axis of Vzz holds 1.66 electrons, and the two across it 1.66 each on average. These counts move charge from anions to cations, so they compare only between sites with like neighbours, and to about 0.03 electron. In our tests an imbalance of under 0.2 electron followed the gradient poorly.", "Where the asymmetry is near 1, Vzz's sign and axis say little."]}, "run_times": {"this_property": ["r²SCAN+rVV10 single point with electric field gradients (18 atoms, 72 k-points): 20 s on 16 vCPUs (AMD EPYC).", "r²SCAN+rVV10 single point (18 atoms, 72 k-points): 29 s on 16 vCPUs (AMD EPYC).", "Together these used 13 vCPU-minutes."]}}